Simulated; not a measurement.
{"formula": "AcURu2", "space_group": "R-3m", "property": "orbital make-up of the electronic states", "method": {"name": "r²SCAN, with Löwdin's projections of the states", "program": "our DFT code", "known_error": "In our tests on 61 crystals, our DFT code and VASP agreed within 0.05 eV on a centre and 1 point on a share nine times in ten, but another choice of orbitals often changes a share by 10 to 60% of itself, and typically moves a centre by 0.1 eV, or by 0.3 for an early metal's d and 0.7 for a metal's p."}, "notes": ["Our DFT code projects the states on free atoms' orbitals, made orthogonal by Löwdin's method, and our own script averages over energy, so counts and shares are approximate.", "A shell's centre is the mean energy of the middle 80% of its filled states, over all its element's atoms, and its marks are the means around their 10% and 90% points. Its count includes its share of the bonds, so a formally empty shell has one too.", "Energies are from the Fermi level, and states are counted down to −12 eV, or −17 for Ac 6d and U 6d. A shell may have gaps between its marks, so its centre is a mean and needn't be a level. Weight in a distant band can pull a mark far out, and the centre too.", "In reality the 5f states of U are much changed by spin–orbit coupling and by correlation, which are left out, so their figures are only a rough guide.", "Densities of states are of both spins, and are converged to about 5%, except beside narrow peaks and in dips. Those at the Fermi level are averaged over about 0.1 eV, so beside a steep edge they take in its tail.", "The rest of the states lies in shells that aren't named, such as most elements' outer s, or in no orbital, as between the atoms. Most metals' empty p shells aren't projected on, so their neighbours' counts and shares take in part of that weight.", "The d shells of Ac and U are wide enough to take in part of the neighbours' states, so their weight in the filled states and at the Fermi level can be too high.", "The f shell of Ac is empty in the free atom, so its count is mixed in from other states, and its weight in the filled states and at the Fermi level depends much on the projection.", "The remaining notes are on the crystal's structure and ground state.", "A partly filled 5f shell has several states in r²SCAN, and a calculation can end in one that is up to 0.1 eV per atom above the lowest, with another gap and another ranking of the magnetic orders. In our tests, r²SCAN's volumes for metals with moments on uranium ran from 4% too small to 7% too large.", "DFT can miss strong correlation in the 5f bands of uranium, so the real states at the Fermi level may be quite different.", "r²SCAN can give a metal moments that are too large, or that the real one lacks, and can choose the wrong order."], "caution": "The crystal's structure or ground state is in some doubt; see the notes after the results.", "values": {"filled_shells": {"Ac 6d": {"electrons_per_atom": 1.9, "centre_eV": -1.61, "lower_mark_eV": -3.8, "upper_mark_eV": -0.4}, "Ac 5f": {"electrons_per_atom": 0.3, "centre_eV": -1.74, "lower_mark_eV": -3.9, "upper_mark_eV": -0.3}, "U 6d": {"electrons_per_atom": 3.1, "centre_eV": -2.98, "lower_mark_eV": -4.6, "upper_mark_eV": -0.7}, "U 5f": {"electrons_per_atom": 2.9, "centre_eV": -1.63, "lower_mark_eV": -3.6, "upper_mark_eV": -0.2}, "Ru 4d": {"electrons_per_atom": 7.1, "centre_eV": -2.71, "lower_mark_eV": -4.3, "upper_mark_eV": -1.1}}, "states_at_the_fermi_level_per_eV_per_atom": 0.64, "mean_states_per_eV_per_atom_in_ranges_from_the_fermi_level": {"−1.5 to 0 eV": 1.16, "−0.3 to 0 eV": 0.78, "0 to 0.3 eV": 0.63, "0 to 1.5 eV": 1.68}, "shares_at_the_fermi_level_percent": {"U 5f": 40, "Ac 6d": 17, "U 6d": 16, "Ru 4d": 14, "Ac 5f": 3, "the rest": 10}, "states_at_the_fermi_level_per_eV_per_atom_of_its_element": {"Ac 6d": 0.44, "Ac 5f": 0.079, "U 6d": 0.4, "U 5f": 1.01, "Ru 4d": 0.17}}, "structure": {"cell": {"a": 4.377, "c": 17.699}, "sites": [["Ac", "3a", 0, 0, 0], ["U", "3b", 0, 0, 0.5], ["Ru", "6c", 0, 0, 0.2]], "relaxed_in": "r²SCAN", "starting_structure": "a calculated one from the Alexandria database"}, "ground_state": {"method": "r²SCAN", "program": "our DFT code", "energy_above_hull_meV_per_atom": 0, "magnetic_order": "ferromagnetic"}, "notes_on_the_results": {"notes": ["Within 1.5 eV of the Fermi level the density of states, per eV and atom and averaged over about 0.1 eV, is highest (2.90) at +0.75 eV. Within 1.5 eV of the Fermi level it is lowest (0.55) at +0.10 eV.", "The remaining notes are on the crystal's structure and ground state.", "The ground state's moments on uranium are the spins alone, without the orbital moments that spin–orbit coupling brings. The real moments on uranium, and their order, may be quite different, and in many such metals they vanish.", "Spin–orbit coupling takes the ground state's density of states at the Fermi level from 0.64 to 0.88 per eV per atom. So large a change may come from a sharp peak, and is then unreliable."]}, "run_times": {"this_property": ["Our DFT code, r²SCAN single point with density of states (4 atoms, 10×10×10 k-mesh, 18×18×18 k-mesh for the density of states, spin-polarised): 22 s on 16 vCPUs (AMD EPYC)."]}}